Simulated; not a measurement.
{"formula": "Y4Ir2Au", "space_group": "R-3m", "property": "Mössbauer parameters", "of": {"nucleus": "193Ir"}, "method": {"name": "r²SCAN", "program": "dft", "known_error": "These runs use's own PAW data, which differ from the ground state's."}, "notes": ["Spin–orbit coupling is left out, which can move the gradients at and beside Ir and Au. In our tests it moved some heavy elements' by next to nothing, and Bi's in Bi₂Se₃ by over half."], "structure": {"cell": {"a": 4.878, "c": 23.718}, "sites": [["Y", "6c", 0, 0, 0.1283], ["Y", "6c", 0, 0, 0.3787], ["Ir", "6c", 0, 0, 0.2499], ["Au", "3a", 0, 0, 0]], "relaxed_in": "r²SCAN", "starting_structure": "a calculated one from the Alexandria database"}, "values": {"sites": {"Ir": {"isomer_shift_mm_per_s": 2.23, "quadrupole_splitting_mm_per_s": 0.1, "Vzz_1e21_V_per_m2": 0.64, "asymmetry": 0, "Vzz_axis": "along c (towards a neighbouring Y)"}}}, "ground_state": {"method": "r²SCAN", "program": "dft", "energy_above_hull_meV_per_atom": 34, "magnetic_order": "none"}, "notes_on_the_results": {"notes": ["The parameters are for atoms at rest. Velocities are for the γ ray of 73 keV. The splitting has the sign of eQVzz, for the ground level's tabulated quadrupole moment Q of +751 mb (Stone, IAEA, INDC(NDS)-0833, 2021).", "At Ir, a coarser mesh of k-points changes the quadrupole splitting by 0.01 mm/s.", "By Löwdin's projections in the DFT code, Ir's d orbitals hold 8.18 electrons, and dxy + dx²−y² − (dxz + dyz)/2 − dz² is +0.01, with z along the axis of Vzz. These counts move charge from anions to cations, so they compare only between sites with like neighbours, and to about 0.03 electron. A positive imbalance makes Vzz more positive, but uneven p orbitals, which aren't counted, often outweigh it.", "The isomer shift is against Ir metal, from the density at the nucleus by a straight line that is fitted to the measured shifts of 7 sites. So few sites make the known error itself unsure, and five of them are complex ions, which we calculated in salts of our own choice."]}, "run_times": {"this_property": ["r²SCAN single point with electric field gradients (7 atoms, 2,916 k-points): 72 s on 4 vCPUs (Intel Xeon).", "r²SCAN single point with electric field gradients on a coarser k-mesh as a check (7 atoms, 1,323 k-points): 38 s on 4 vCPUs (Intel Xeon).", "r²SCAN single point (7 atoms, 500 k-points): 14 s on 4 vCPUs (AMD EPYC).", "Together these used 8.3 vCPU-minutes."]}}